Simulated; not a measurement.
{"formula": "Ba2SiTe4", "space_group": "P2_1/m", "property": "refractive index and optical absorption", "method": {"name": "r²SCAN+rVV10 by independent particles, moved to HSE06's gap, without excitons, local fields, phonons or spin–orbit coupling", "program": "dft", "known_error": "In our tests on 54 crystals with direct gaps over 1.2 eV, it missed the refractive index measured below the gap by 3% on average, while Abbe numbers were about a quarter too high, and absorption near the edge was often only half the measured."}, "notes": ["If p, d or f levels of Te form a band edge, spin–orbit coupling mixes them, which can brighten a weak or forbidden transition, though not one that parity forbids, and can shrink the spread between polarisations.", "The onsets share the error of HSE06's gap. In our tests on 150 semiconductors to which it gave 1 to 4 eV, HSE06 missed the measured gap by 0.3 eV on average, and was up to about 1 eV too narrow in ionic ones.", "The remaining notes are on the crystal's structure and ground state.", "The gap in r²SCAN+rVV10 is typically 20 to 30% too narrow, by our tests.", "With spin–orbit coupling a gap in r²SCAN+rVV10 is usually too narrow, so it needn't be nearer the real one than the gap without."], "caution": "Some of these results are doubtful; see the notes after them.", "values": {"refractive_index_at_long_wavelengths": 2.59, "electronic_permittivity": 6.7, "refractive_index_at_589_nm": 2.86, "refractive_index_at_589_nm_by_polarisation": {"nearly perpendicular to the bc plane": 2.83, "along b": 2.86, "at 9° from c": 2.91}, "birefringence_at_long_wavelengths": 0.067, "birefringence_at_589_nm": 0.078, "abbe_number": null, "onset_of_direct_absorption_at_1_per_μm_eV": 1.89, "onset_above_band_gap_eV": 0.12, "onset_of_direct_absorption_at_10_per_μm_eV": 2.84, "direct_absorption_at_589_nm_per_μm": 1.2, "efficiency_of_an_ideal_solar_cell_0.5_μm_thick_by_direct_absorption_percent": 20.8}, "structure": {"cell": {"a": 7.491, "b": 7.601, "c": 9.634, "beta": 108.84}, "sites": [["Ba", "2e", 0.2176, 0.25, 0.0497], ["Ba", "2e", 0.2785, 0.25, 0.575], ["Si", "2e", 0.7911, 0.25, 0.2077], ["Te", "2e", 0.5924, 0.25, 0.3738], ["Te", "2e", 0.6257, 0.25, 0.9354], ["Te", "4f", 0.0093, 0.5076, 0.2702]], "relaxed_in": "r²SCAN+rVV10", "starting_structure": "a calculated one from the Materials Project"}, "ground_state": {"method": "r²SCAN+rVV10", "program": "dft", "energy_above_hull_meV_per_atom": 3, "magnetic_order": "none"}, "notes_on_the_results": {"notes": ["Every transition is moved up by 0.39 eV, which makes the least direct gap 1.83 eV, as in HSE06. The band gap in HSE06 is 1.77 eV, and without phonons nothing is absorbed between the two.", "The transition across r²SCAN+rVV10's least direct gap, at Γ, is weak: its Kane energy 2|p|²/m is 0.86 eV, as a mean over polarisations. The first transition at that point whose mean Kane energy is 1 eV or more lies 1.48 eV higher.", "Some polarisation reaches 1 per μm at 1.83 eV, and at 2.44 eV all of them do, a spread of 0.61 eV. The first polarisation lies along b and the last at 17° from c, 90° apart.", "Up to 9 eV, the mean ε₂, smoothed, has a peak of 12 at 5.5 eV.", "Light of 589 nm lies above the direct gap, so the index there is the real part of a complex one, which we haven't tested and which can change fast with the wavelength. The mean index rises by 0.2535 from 656 to 486 nm, for an Abbe number of 7.4, which doesn't count, since the crystal absorbs at or near those wavelengths.", "Sunlight (AM1.5G) offers 20.5 mA/cm² above the band gap of 1.77 eV, of which a film 500 nm thick on a mirror, with no reflection at its front, absorbs 15.4 by direct transitions. With only the radiative loss of a perfect absorber with that gap, a film's efficiency would be 20.8%.", "Spin–orbit coupling, which is left out, narrows the least direct gap by 0.18 eV, and may move the onsets by as much. The absorption at 589 nm could then be much stronger.", "The remaining notes are on the crystal's structure and ground state.", "Learned potentials relaxed some other structures of this formula and put them higher, and DFT didn't calculate them, so one may still be lower."]}, "run_times": {"this_property": ["HSE06 single point with band energies (14 atoms, 30 k-points, bands at 1 k-point): 24 s on 32 vCPUs (AMD EPYC).", "r²SCAN+rVV10 single point with independent-particle optics, 2 runs (14 atoms, 36 k-points): 41 s (1 k-point for the optics, 45 empty bands) and 16 min (108 empty bands) on 4 vCPUs (AMD EPYC).", "Together these used 80 vCPU-minutes."]}}